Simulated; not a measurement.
{"formula": "Cu2HgSnTe4", "space_group": "I-42m", "property": "doping limits", "method": {"name": "r²SCAN+rVV10 supercells of the charged native defects, at one k-point, corrected for their size, and set against HSE06's band edges", "program": "VASP 6.6.1, with our DFT code for the band edges and the permittivity, and pydefect 0.10.1 for the correction", "known_error": "Where two crystals' limits differed by 0.75 eV or more, the one with the lower value had reached the higher measured carrier density in 26 of 26 p-type pairs, mostly against three oxides, and 36 of 47 n-type ones, and in wide gaps the limits can be too hopeful by 0.7 eV or more."}, "notes": ["A limit is the Fermi level at which the first of these native defects costs nothing, and says nothing of whether a dopant dissolves or is shallow.", "The remaining notes are on the crystal's structure and ground state.", "r²SCAN+rVV10 puts Cu's and Ag's filled d levels too high, so such a compound's gap is typically 0.6 to 1.1 eV too narrow, and can close."], "values": {"host_band_gap_eV": 0.39, "p_type_limit_above_valence_band_eV": -0.06, "n_type_limit_below_conduction_band_eV": -0.01, "growth_for_these_limits": "the best for each doping"}, "structure": {"cell": {"a": 6.22, "c": 12.295}, "sites": [["Cu", "4d", 0, 0.5, 0.25], ["Hg", "2a", 0, 0, 0], ["Sn", "2b", 0, 0, 0.5], ["Te", "8i", 0.2476, 0.2476, 0.3574]], "relaxed_in": "r²SCAN+rVV10", "starting_structure": "a calculated one from the Materials Project"}, "ground_state": {"method": "r²SCAN+rVV10", "program": "our DFT code", "energy_above_hull_meV_per_atom": 2, "magnetic_order": "none"}, "notes_on_the_results": {"notes": ["The limits are from vacancies of Cu, Hg, Sn and Te; interstitial Cu, Hg, Sn and Te; the antisites Te on Cu, Te on Hg, Te on Sn, Cu on Te, Hg on Te, Hg on Cu, Sn on Cu, Sn on Hg, Cu on Hg, Cu on Sn, Hg on Sn and Sn on Te. Net charges are in brackets, with any spin. With its electrons paired, each is taken at its usual charges, or, if it has none, at growing charges of both signs, up to one that is too great for it, and beyond 4 only as far as its ions' full charges lead. Unpaired electrons are tried where one of those states has a level for them. A listed state needn't be the defect's stable one anywhere in the gap, and at a high charge may include carriers that the host traps beside it. The supercell has 48 atoms, and its images lie 11.6 Å apart. There, at one mean-value k-point, away from Γ, VASP relaxed 71 defect structures with PBEsol, and then, with r²SCAN+rVV10, each defect's best at each charge that it held. A relaxation stops, often at its first step in the second functional, once it is predicted to gain under 4 meV more in the first or 8 meV in the second, and that gain is counted. One that runs out of steps may have up to 50 meV left. The size correction (after Kumagai and Oba) uses a static permittivity of 13.0 to 14.7 by axis, from our DFT code's perturbation theory with r²SCAN. That functional gives this crystal next to no gap, so the permittivity is a rough one, from a coarse k-mesh that avoids the points of high symmetry, and with the response to a field in HSE06.", "Aligned by the mean electrostatic potential, HSE06's valence-band top lies 0.36 eV below r²SCAN+rVV10's, and its conduction-band bottom 0.12 eV above r²SCAN+rVV10's, whose bands overlap by 0.10 eV with the supercell's settings. Since its bands meet or nearly do, r²SCAN+rVV10's edges needn't be the same states as HSE06's, so whatever rests on them is rough. Spin–orbit coupling is left out, and may narrow that gap by up to a few tenths of an eV. The chemical potentials are bounded by the crystal's competing phases, calculated in our DFT code with r²SCAN+rVV10 at 0 K. Any lower form of its own formula is ignored. These energies put the crystal 2 meV per atom above its competing phases of other formulas, which is within the functional's error, so it is taken as level with them, which narrows the chemical potentials' range or fixes them.", "p-type limit: −0.06 eV, counted from the valence-band top into the gap, and so inside the band. Only with the Fermi level there would Hg on Cu (+) cost nothing. By HSE06's edges that is too near the edge to tell whether p-type doping is hindered. This is with chemical potentials, counted from the elements at 0 K, of −0.22 eV for Cu, −0.32 eV for Hg, −0.57 eV for Sn and 0.00 eV for Te, in equilibrium with elemental Te, solid HgTe from the Materials Project, solid SnTe from the Materials Project and solid Cu₅Sn₂Te₇ from the Materials Project.", "In that growth, with the Fermi level at the valence-band top, the formation energies, in the order in which the donors would pin it, are 0.06 eV for Hg on Cu (+), 0.65 eV for Sn on Hg (2+), 1.20 eV for Sn on Cu (3+), 1.15 eV for Sn on Cu (2+, spin 1/2), 1.42 eV for Te on Hg (2+), 2.14 eV for Te on Cu (3+), 1.48 eV for interstitial Hg (2+), 0.76 eV for Sn on Hg (+, spin 1/2), 1.00 eV for interstitial Cu (+), 2.19 eV for interstitial Sn (2+), 1.27 eV for Te on Hg (+, spin 1/2), 1.31 eV for Sn on Cu (+), 1.46 eV for Te on Cu (+), 1.78 eV for interstitial Hg (+, spin 1/2), 2.69 eV for interstitial Sn (+, spin 1/2) and 3.03 eV for Cu on Te (+). Where a defect costs more at a greater charge, by these energies it never takes that charge with the Fermi level in the gap. Hg on Cu (+) has 4 Te at 2.82 Å, where Cu had 4 Te at 2.57 Å.", "n-type limit: −0.01 eV, counted from the conduction-band bottom into the gap, and so inside the band. Only with the Fermi level there would the Cu vacancy (−) and Cu on Hg (−) cost nothing. By HSE06's edges that is too near the edge to tell whether n-type doping is hindered. This is with chemical potentials, counted from the elements at 0 K, of −0.15 eV for Cu, −0.25 eV for Hg, −0.50 eV for Sn and −0.07 eV for Te, in equilibrium with solid HgTe from the Materials Project, solid SnTe from the Materials Project and solid Cu₅Sn₂Te₇ from the Materials Project.", "In that growth, with the Fermi level at the conduction-band bottom, the formation energies, in the order in which the acceptors would pin it, are 0.01 eV for the Cu vacancy (−), 0.01 eV for Cu on Hg (−), 0.49 eV for Hg on Sn (2−), 0.57 eV for the Hg vacancy (2−), 1.21 eV for Cu on Sn (3−), 0.99 eV for Cu on Sn (2−, spin 1/2), 0.59 eV for Hg on Sn (−, spin 1/2), 2.69 eV for the Sn vacancy (4−), 1.49 eV for the Te vacancy (2−), 2.28 eV for the Sn vacancy (3−, spin 1/2), 2.84 eV for Cu on Te (3−), 3.94 eV for Hg on Te (4−), 2.03 eV for Hg on Te (2−), 2.17 eV for the Sn vacancy (2−), 2.59 eV for Sn on Te (2−), 2.78 eV for Cu on Te (2−, spin 1/2), 3.17 eV for interstitial Te (2−), 1.67 eV for the Te vacancy (−, spin 1/2), 1.73 eV for Sn on Te (−, spin 1/2), 2.03 eV for Hg on Te (−, spin 1/2), 2.32 eV for the Sn vacancy (−, spin 1/2), 2.64 eV for interstitial Te (−, spin 1/2) and 2.84 eV for Cu on Te (−). Where a defect costs more at a greater charge, by these energies it never takes that charge with the Fermi level in the gap. Around the Cu vacancy (−), its 4 nearest Te (at first 2.57 Å away) move about 0.15 Å inwards.", "The Te vacancy (2+), the Te vacancy (+), interstitial Sn (4+), interstitial Sn (3+), Te on Cu (2+), Te on Hg (4+), Te on Hg (3+), Te on Sn (2+), Te on Sn (+), Cu on Te (3+), Cu on Te (2+), Hg on Te (2+) and Hg on Te (+) are left out, since each doesn't hold that charge here, and takes electrons from the valence band or from distant atoms. Interstitial Te (3−) is left out, since it doesn't hold that charge here, and gives electrons to the conduction band or to distant atoms. Whether a defect holds a charge was tested only in PBEsol or r²SCAN, so a state that is left out might be held with the Fermi level between r²SCAN's band edge and HSE06's. Both limits lie beyond r²SCAN's own band edges, so such a state could pin the Fermi level sooner. A hole or an electron in a wide orbital that is made of a band's own states is taken to move with that band's edge from r²SCAN to HSE06. The formation energies above include that change, which is 0.72 eV for Cu on Te (+), 0.36 eV for the Te vacancy (−, spin 1/2), 0.72 eV for the Sn vacancy (2−), 0.36 eV for the Sn vacancy (3−, spin 1/2), 1.08 eV for the Sn vacancy (−, spin 1/2), 0.72 eV for Cu on Te (−), 0.36 eV for Cu on Te (2−, spin 1/2), 0.36 eV for Cu on Sn (2−, spin 1/2), 0.36 eV for Hg on Te (−, spin 1/2), 0.36 eV for Hg on Sn (−, spin 1/2) and 0.25 eV for Sn on Te (2−)."]}, "run_times": {"this_property": ["Our DFT code, r²SCAN single point, 2 runs (8 atoms): 10 s (36 k-points) and 32 s (392 k-points) on 4 vCPUs (Intel Xeon).", "Our DFT code, r²SCAN single point with band energies, 2 runs (8 atoms, 200 k-points): 13 s (bands at 100 k-points) and 20 s (bands at 301 k-points) on 16 vCPUs (AMD EPYC).", "Our DFT code, r²SCAN single point with band energies, 2 runs (8 atoms): 13 s (75 k-points, bands at 4 k-points) and 23 s (200 k-points, bands at 7 k-points) on 4 vCPUs (Intel Xeon).", "Our DFT code, HSE06 single point with band energies, 2 runs (8 atoms, 75 k-points): 35 s (bands at 1 k-point) and 80 s (bands at 3 k-points) on 16 vCPUs (AMD EPYC).", "Our DFT code, HSE06 single point (8 atoms, 75 k-points): 46 s on 16 vCPUs (AMD EPYC).", "Our DFT code, r²SCAN DFPT permittivity and Born charges with their ground state, stopped by an error (8 atoms, 32 k-points): 15 s on 16 vCPUs (AMD EPYC).", "Our DFT code, HSE06 DFPT permittivity and Born charges with their ground state (8 atoms, 32 k-points): 32 min on 16 vCPUs (AMD EPYC).", "Our DFT code, r²SCAN DFPT Γ-point phonons with their ground state (8 atoms, 32 k-points): 43 min on 4 vCPUs (Intel Xeon).", "pydefect, finite-size charge corrections, 112 runs: 2 to 4 s each on 4 vCPUs, summing to 4.8 min.", "Its runs, timed or not, include those on the perfect crystal, and any on an element, but not those behind its hull of competing phases."]}}